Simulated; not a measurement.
{"formula": "MnPd9Zn2", "space_group": "P4/mmm", "property": "electric field gradients and quadrupole couplings", "method": {"name": "r²SCAN", "program": "dft", "known_error": "In our tests on 74 crystals, none a known magnet or with a U, 83 quadrupole couplings lay typically 10% from the measured ones, but small ones can be far off, and in four salts with nearly degenerate d orbitals Fe's Mössbauer splittings were mostly 1.6 to 3 times too large."}, "notes": ["The gradients are those of the magnetic state, whose order, uneven filling of the orbitals or slight distortion can give a site a gradient or an asymmetry that the structure's symmetry forbids.", "The remaining notes are on the crystal's structure and ground state.", "r²SCAN can give a metal moments that are too large, or that the real one lacks, and can choose the wrong order."], "caution": "Some of these results are doubtful; see the notes after them.", "structure": {"cell": {"a": 3.88, "c": 11.651}, "sites": [["Mn", "1a", 0, 0, 0], ["Pd", "1c", 0.5, 0.5, 0], ["Pd", "2e", 0, 0.5, 0.5], ["Pd", "2h", 0.5, 0.5, 0.333], ["Pd", "4i", 0, 0.5, 0.1682], ["Zn", "2g", 0, 0, 0.3361]], "relaxed_in": "r²SCAN", "starting_structure": "a calculated one from the Alexandria database"}, "values": {"sites": null}, "ground_state": {"method": "r²SCAN", "program": "dft", "energy_above_hull_meV_per_atom": 36, "magnetic_order": "antiferromagnetic"}, "notes_on_the_results": {"notes": ["The gradients are for atoms at rest. Vzz is the tensor's principal value of largest size, in 10²¹ V/m², and η its asymmetry. C_Q is the size of eQVzz/h, for ⁵⁵Mn, which has spin 5/2 and Q = +330 mb (Stone, IAEA, INDC(NDS)-0833, 2021). A site's number counts its element's sites in the structure's order. None is given as a value, since a gradient at Mn didn't settle.", "The gradient at Mn didn't settle, since its Vzz of about −0.15 changes by 0.05 on a coarser mesh of k-points.", "Vzz at other sites: Pd1 −2.55, Pd2 −0.59, Pd3 −1.41, Pd4 −1.92, Zn −0.03.", "At another element's site that isn't called unsure, a coarser mesh of k-points may change the gradient by up to a quarter, or by 0.04 × 10²¹ V/m² where it is small."]}, "run_times": {"this_property": ["r²SCAN single point with electric field gradients, 2 runs (24 atoms, spin-polarised): 95 s (512 k-points) and 2.2 min (324 k-points) on 16 vCPUs (Intel Xeon)."]}}